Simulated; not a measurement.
{"material": "amorphous SiO₂/largely crystalline HfO₂ with an oxide layer of 75% In and 25% V", "family": "dipole layers between amorphous silica and largely crystalline hafnia", "design": {"dopant": "In", "codopant": "V", "share": 25}, "added_cations_1e14_per_cm2": {"In": 5.44, "V": 1.81}, "method": "Learned potentials made this structure. NEP89 quenched the two films, and PET-MAD relaxed them, and then, with every mass set to 25 u, melted the middle of the stack at 5000 K, held it at 3200 K for 4.5 ps, cooled it to 1400 K in 9 ps and then to 100 K, and relaxed it. r²SCAN at 500 eV (PAW, Γ point, dipole correction) then relaxed it for up to 12 steps, towards 0.12 eV/Å. Atoms tagged 0 stayed where the potentials put them, and those tagged 2 moved as one body. The undoped stacks' and crystalline oxides' values were calculated beforehand in the DFT code, with the same PAW files. A threshold shift is the vacuum step of a blank, which is the same stack with a layer of HfO₂, less this stack's.", "check_against_measurements": "This method missed its check: for six elements, differences between mean shifts were 0.32 V off, where 0.25 was allowed and predicting no change gives 0.44. That supports a large change's direction, and not its size. The other quantities are unchecked. No measured shift was compared for In. No measured shift was compared for V.", "limits": "There is no silicon channel, gate metal or fixed charge, and the layer was put at the interface by hand. The potentials have no explicit long-range electrostatics. PET-MAD's energies favour large dipoles more than r²SCAN's do, so it probably exaggerates differences between layers. The slab's free faces can set its gap. The melt's height is fixed by an assumed volume for each oxide, which the added thickness mostly repeats.", "note": "This is one small glass. Its step scatters from glass to glass by 0.6 to 1.2 V, depending on the layer, so only the mean of many is a prediction. A state's shares are as the DFT code divides it among the atoms, and another division would give other shares.", "zero_of_the_shifts": "The blank only adds HfO₂ to HfO₂, which should shift nothing, yet its vacuum step lies 0.26 ± 0.05 V from that of the stack with no layer, for an unknown cause. So the zero of these shifts is unsure by about that much, and those from the blank were mostly more negative than the measured ones. This layer's mean shift is negative from the blank and positive from the stack with no layer, so the calculation doesn't show which way it moves a threshold.", "threshold_shift_of_all_cells_V": {"mean": -0.093, "standard_error": 0.066, "cells": 123, "mean_from_the_stack_with_no_layer": 0.174}, "r2SCAN": {"vacuum_step_hafnia_less_silica_eV": -1.037, "slab_gap_eV": 2.703, "highest_filled_state_shares": {"O": 0.95, "Si": 0.0, "Hf": 0.05, "In": 0.0, "V": 0.0}, "lowest_empty_state_shares": {"O": 0.28, "Si": 0.0, "Hf": 0.01, "In": 0.05, "V": 0.65}, "threshold_shift_V": -0.623, "largest_force_left_eV_per_angstrom": 0.198, "dopants": {"In": {"effective_coordination_number": 4.83, "oxygen_bond_angstrom": 2.129, "share_of_its_oxygens_on_Si": 0.33, "share_of_its_oxygens_on_Hf": 0.58}, "V": {"effective_coordination_number": 3.91, "oxygen_bond_angstrom": 1.711, "share_of_its_oxygens_on_Si": 0.0, "share_of_its_oxygens_on_Hf": 0.5}}, "Si_O_Si_bridges": 45, "oxygens_on_one_Si": 6, "O_O_bonds": 0}, "structure_from_the_learned_potentials": {"cell_angstrom": [10.5, 10.5, 29.0], "elements": "O O O O O O Si O O O O Si O Si O O O O O O Si Si O O O Si O O Si Si O O Si O O O Si Si O O O Si O Si O Si O O O O O Si Si Si O O Si Si O Si O Si O Si O O O Si O O O Si O Hf Hf O O Hf O Hf Hf O O Hf O O Hf O O O O O Hf Hf Hf O O O O O O Hf O Hf O O O Hf O Hf O Hf Hf Hf O O Hf O O O O O O Hf O O O O O O O O Hf O O O Hf Hf O O Hf Hf O O In O In V O O In O V In O O O O O O O In In O O O", "tags": "0111001010010010101010111001010000101100101101000110011100100100110111011222112211222222211111112221222212221112211111212111122211211221212221111111111111111111111111", "positions_angstrom": [[5.513, 0.102, 5.464], [10.044, 0.75, 9.951], [10.343, 6.12, 12.129], [6.146, 6.965, 10.177], [1.048, 9.253, 6.228], [4.401, 6.578, 8.353], [4.34, 3.605, 9.587], [0.268, 1.223, 5.423], [5.14, 0.692, 12.319], [9.171, 1.807, 7.409], [7.974, 6.078, 5.295], [5.32, 2.324, 12.158], [6.774, 4.021, 6.274], [9.333, 6.546, 8.037], [6.755, 2.727, 12.75], [2.059, 8.61, 8.542], [9.361, 8.562, 11.719], [5.366, 3.629, 8.355], [9.366, 6.674, 9.668], [2.837, 3.448, 8.915], [5.053, 7.719, 9.265], [8.251, 4.642, 6.074], [4.156, 4.898, 10.576], [7.854, 6.434, 11.959], [4.277, 3.474, 12.817], [6.03, 10.327, 8.478], [4.247, 4.987, 6.311], [6.389, 10.413, 10.102], [10.263, 1.562, 8.562], [2.347, 8.619, 10.122], [8.074, 7.434, 7.482], [4.642, 2.486, 6.056], [9.298, 1.867, 5.789], [9.106, 3.44, 5.352], [1.666, 2.082, 10.847], [2.879, 0.58, 5.963], [6.33, 10.169, 11.78], [1.424, 5.939, 11.584], [4.71, 0.629, 7.938], [7.489, 8.835, 5.368], [0.956, 1.654, 15.011], [4.408, 0.924, 6.348], [1.678, 7.333, 10.842], [10.362, 1.741, 13.797], [7.22, 0.104, 7.425], [4.106, 4.972, 12.203], [5.75, 8.758, 8.241], [9.016, 5.047, 7.463], [2.831, 7.26, 6.407], [9.09, 0.987, 14.583], [1.757, 9.944, 10.822], [1.318, 0.357, 6.344], [1.547, 7.996, 7.134], [1.506, 3.338, 9.822], [2.623, 5.591, 12.636], [1.27, 4.725, 10.573], [7.268, 7.373, 6.049], [4.265, 6.544, 6.731], [6.036, 8.571, 12.17], [5.257, 3.793, 6.742], [1.049, 0.831, 7.881], [6.281, 7.027, 11.782], [5.643, 7.14, 6.088], [7.098, 10.354, 5.813], [4.992, 2.492, 10.558], [3.961, 8.463, 10.229], [0.276, 7.023, 7.417], [0.786, 0.716, 11.031], [5.29, 6.03, 12.585], [0.196, 3.081, 8.941], [8.124, 0.929, 5.151], [9.242, 7.088, 11.226], [0.086, 5.861, 15.159], [0.405, 1.996, 23.418], [0.406, 7.251, 23.416], [5.658, 3.15, 23.84], [7.621, 4.571, 14.879], [7.0, 6.071, 16.186], [9.159, 8.401, 23.841], [9.156, 9.836, 22.312], [0.434, 0.93, 19.669], [9.242, 10.03, 20.127], [2.15, 8.399, 23.842], [7.405, 7.253, 23.421], [7.405, 0.747, 21.832], [3.904, 0.747, 21.83], [2.155, 4.585, 22.319], [5.656, 8.4, 23.849], [9.156, 5.959, 23.79], [5.668, 4.977, 20.174], [9.34, 2.941, 16.39], [10.245, 7.247, 17.56], [5.59, 8.791, 18.604], [2.234, 3.581, 18.511], [7.659, 0.847, 19.693], [9.077, 7.362, 19.764], [7.409, 3.473, 22.025], [3.905, 5.998, 21.834], [0.408, 5.99, 21.837], [4.07, 7.474, 18.049], [0.407, 3.464, 22.027], [3.905, 7.249, 23.421], [5.652, 0.709, 23.786], [2.154, 9.834, 22.311], [0.884, 1.993, 17.855], [0.405, 8.714, 22.018], [2.158, 5.957, 23.791], [5.657, 4.59, 22.315], [8.13, 7.227, 14.794], [3.741, 0.83, 19.73], [5.233, 6.536, 15.597], [5.655, 9.838, 22.317], [9.159, 4.588, 22.318], [7.353, 6.093, 19.65], [5.673, 7.523, 20.088], [9.04, 4.825, 20.179], [10.184, 0.814, 16.545], [5.648, 10.436, 20.126], [2.153, 3.146, 23.848], [6.942, 2.568, 18.729], [3.906, 3.472, 22.03], [3.934, 10.025, 18.195], [1.942, 7.225, 19.59], [3.93, 6.194, 19.765], [2.136, 4.806, 20.216], [9.154, 0.706, 23.785], [3.906, 8.721, 22.032], [0.405, 0.74, 21.833], [0.491, 9.927, 18.122], [9.324, 2.192, 20.08], [7.404, 5.999, 21.837], [7.084, 7.418, 17.843], [9.08, 8.817, 18.28], [9.156, 3.148, 23.844], [5.654, 5.958, 23.789], [10.056, 3.344, 13.629], [7.406, 2.003, 23.414], [0.248, 6.112, 19.649], [7.404, 8.721, 22.03], [2.154, 0.704, 23.783], [3.904, 1.999, 23.415], [9.067, 3.42, 18.409], [2.151, 10.09, 20.163], [0.35, 4.538, 18.322], [8.989, 5.527, 13.739], [6.228, 1.762, 16.15], [7.527, 2.509, 14.645], [0.278, 7.52, 15.797], [7.62, 10.458, 12.685], [7.29, 9.843, 18.335], [2.256, 8.74, 18.241], [8.932, 1.084, 18.005], [5.706, 2.722, 17.453], [0.563, 3.821, 15.61], [7.916, 5.047, 17.916], [1.958, 7.622, 16.25], [2.163, 2.119, 19.978], [2.36, 4.225, 16.369], [9.457, 9.329, 16.246], [5.754, 4.236, 16.848], [0.206, 8.391, 14.339], [8.791, 9.148, 13.763], [3.514, 5.989, 16.449], [4.146, 2.306, 18.262], [0.197, 0.801, 12.534], [3.699, 4.956, 18.275]]}, "structure_after_r2SCAN": {"cell_angstrom": [10.5, 10.5, 29.0], "elements": "O O O O O O Si O O O O Si O Si O O O O O O Si Si O O O Si O O Si Si O O Si O O O Si Si O O O Si O Si O Si O O O O O Si Si Si O O Si Si O Si O Si O Si O O O Si O O O Si O Hf Hf O O Hf O Hf Hf O O Hf O O Hf O O O O O Hf Hf Hf O O O O O O Hf O Hf O O O Hf O Hf O Hf Hf Hf O O Hf O O O O O O Hf O O O O O O O O Hf O O O Hf Hf O O Hf Hf O O In O In V O O In O V In O O O O O O O In In O O O", "tags": "0111001010010010101010111001010000101100101101000110011100100100110111011222112211222222211111112221222212221112211111212111122211211221212221111111111111111111111111", "positions_angstrom": [[5.513, 0.102, 5.464], [10.033, 0.701, 9.91], [10.422, 6.218, 12.042], [6.165, 6.953, 10.162], [1.048, 9.253, 6.228], [4.401, 6.578, 8.353], [4.323, 3.587, 9.559], [0.268, 1.223, 5.423], [5.135, 0.667, 12.314], [9.171, 1.807, 7.409], [7.974, 6.078, 5.295], [5.254, 2.28, 12.039], [6.774, 4.021, 6.274], [9.333, 6.546, 8.037], [6.729, 2.767, 12.426], [2.059, 8.61, 8.542], [9.397, 8.64, 11.72], [5.366, 3.629, 8.355], [9.386, 6.729, 9.651], [2.837, 3.448, 8.915], [5.073, 7.712, 9.262], [8.251, 4.642, 6.074], [4.218, 4.871, 10.557], [7.915, 6.47, 11.912], [4.273, 3.439, 12.776], [6.03, 10.327, 8.478], [4.247, 4.987, 6.311], [6.407, 10.421, 10.102], [10.263, 1.562, 8.562], [2.392, 8.601, 10.105], [8.074, 7.434, 7.482], [4.642, 2.486, 6.056], [9.298, 1.867, 5.789], [9.106, 3.44, 5.352], [1.687, 2.0, 10.782], [2.879, 0.58, 5.963], [6.358, 10.168, 11.784], [1.484, 5.92, 11.55], [4.71, 0.629, 7.938], [7.489, 8.835, 5.368], [1.075, 1.838, 14.706], [4.408, 0.924, 6.348], [1.798, 7.26, 10.755], [10.428, 1.994, 13.531], [7.22, 0.104, 7.425], [4.159, 4.957, 12.177], [5.75, 8.758, 8.241], [9.016, 5.047, 7.463], [2.831, 7.26, 6.407], [9.112, 1.507, 14.375], [1.748, 9.878, 10.838], [1.318, 0.357, 6.344], [1.547, 7.996, 7.134], [1.514, 3.296, 9.822], [2.685, 5.586, 12.609], [1.302, 4.657, 10.616], [7.268, 7.373, 6.049], [4.265, 6.544, 6.731], [6.086, 8.566, 12.145], [5.257, 3.793, 6.742], [1.049, 0.831, 7.881], [6.344, 7.02, 11.764], [5.643, 7.14, 6.088], [7.098, 10.354, 5.813], [4.832, 2.377, 10.478], [4.005, 8.498, 10.217], [0.276, 7.023, 7.417], [0.779, 0.655, 10.979], [5.349, 6.003, 12.552], [0.189, 3.074, 8.955], [8.124, 0.929, 5.151], [9.278, 7.169, 11.206], [0.487, 5.902, 14.767], [0.602, 2.363, 23.162], [0.603, 7.618, 23.16], [5.855, 3.516, 23.583], [7.657, 4.668, 14.646], [7.222, 6.292, 15.958], [9.356, 8.767, 23.585], [9.353, 10.202, 22.056], [0.613, 1.243, 19.394], [9.428, 10.387, 19.825], [2.347, 8.765, 23.586], [7.602, 7.619, 23.165], [7.602, 1.113, 21.575], [4.102, 1.113, 21.573], [2.352, 4.952, 22.063], [5.853, 8.767, 23.592], [9.353, 6.325, 23.533], [5.882, 5.346, 19.907], [9.727, 3.389, 16.163], [10.348, 7.594, 16.97], [5.799, 9.136, 18.343], [2.422, 3.89, 18.307], [7.85, 1.215, 19.444], [9.36, 7.688, 19.357], [7.606, 3.84, 21.768], [4.102, 6.364, 21.578], [0.606, 6.356, 21.58], [4.321, 7.788, 17.816], [0.604, 3.83, 21.771], [4.102, 7.615, 23.164], [5.85, 1.075, 23.53], [2.351, 10.2, 22.055], [1.101, 2.288, 17.626], [0.602, 9.08, 21.762], [2.355, 6.323, 23.534], [5.854, 4.956, 22.059], [8.434, 7.266, 14.624], [3.908, 1.144, 19.479], [5.512, 6.894, 15.342], [5.852, 10.204, 22.061], [9.356, 4.954, 22.062], [7.572, 6.447, 19.397], [5.911, 7.895, 19.841], [9.241, 5.184, 19.936], [10.226, 1.194, 16.265], [5.82, 10.778, 19.87], [2.35, 3.512, 23.591], [7.058, 2.925, 18.509], [4.103, 3.838, 21.774], [4.116, 10.349, 17.92], [2.103, 7.591, 19.229], [4.15, 6.56, 19.516], [2.334, 5.185, 19.99], [9.351, 1.073, 23.529], [4.103, 9.087, 21.776], [0.602, 1.106, 21.577], [0.596, 10.216, 17.737], [9.542, 2.549, 19.836], [7.601, 6.366, 21.581], [7.31, 7.762, 17.568], [9.194, 9.144, 17.881], [9.353, 3.515, 23.588], [5.851, 6.325, 23.533], [10.354, 3.579, 13.21], [7.603, 2.369, 23.158], [0.5, 6.42, 19.485], [7.602, 9.087, 21.774], [2.351, 1.07, 23.527], [4.101, 2.365, 23.159], [9.314, 3.782, 18.143], [2.312, 10.416, 19.872], [0.591, 4.91, 18.099], [9.205, 5.459, 13.631], [6.278, 2.013, 15.996], [7.374, 2.641, 14.338], [0.704, 7.491, 15.487], [7.608, 10.505, 12.736], [7.479, 10.222, 18.098], [2.449, 9.079, 17.864], [9.049, 1.588, 17.745], [5.833, 3.061, 17.26], [1.025, 3.926, 15.292], [8.086, 5.349, 17.681], [2.339, 7.736, 16.015], [2.348, 2.457, 19.776], [2.738, 4.393, 16.158], [9.188, 9.939, 15.927], [5.867, 4.563, 16.59], [0.4, 8.649, 14.341], [8.876, 9.255, 13.793], [3.871, 6.195, 16.227], [4.298, 2.624, 18.049], [0.147, 0.818, 12.449], [3.893, 5.27, 18.091]]}, "run_times": ["melt and quench of 2 cells with the learned potential PET-MAD, 64 runs (166 atoms): 2,128 to 5,548 s each on 4 vCPUs (AMD EPYC, Intel Xeon).", "r²SCAN relaxation, 127 runs (166 atoms): 118 to 1,987 s each on 16 vCPUs (AMD EPYC, Intel Xeon).", "HSE06 single point, 4 runs (166 atoms): 522 to 996 s each on 16 vCPUs (AMD EPYC, Intel Xeon)."]}